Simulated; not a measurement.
{"formula": "Ca2CoIr3Ge4", "space_group": "P-4m2", "property": "plasma frequency and Fermi velocity", "method": {"name": "r²SCAN", "program": "The DFT code and BoltzTraP2 26.3.1", "known_error": "In our tests on 28 metals, its plasma frequencies missed the measured ones by 13% in the median and were mostly too high, most of all in the magnets Fe and FeSn, at 1.7 and 2.6 times the measured."}, "notes": ["BoltzTraP2 interpolated the bands from 690 irreducible k-points. The sums over the Fermi surface are at 300 K, without spin–orbit coupling, averaged over magnetic domains. The plasma frequency is Drude's, unscreened. All electrons are taken to have one mean free path λ, which isn't calculated. Correlations that make electrons heavier are left out.", "These are the figures of the magnetic order that is given, and can change much with that order.", "The remaining notes are on the crystal's structure and ground state.", "r²SCAN puts the magnetic metals Cr, Fe and Co too low in energy beside many of their compounds, so one that has been made can seem unstable, most of all where that element is among its competing phases."], "caution": "The crystal's structure or ground state is in some doubt; see the notes after the results.", "values": {"plasma_frequency_eV": 3.48, "rms_fermi_velocity_1e5_m_per_s": 4.41, "resistivity_times_mean_free_path_1e-16_ohm_m2": 19.2, "lowest_plasma_frequency_eV": 1.89, "highest_plasma_frequency_eV": 4.05, "resistivity_times_mean_free_path_along_best_axis_1e-16_ohm_m2": 14.5, "resistivity_times_mean_free_path_along_worst_axis_1e-16_ohm_m2": 55.0}, "structure": {"cell": {"a": 4.148, "c": 10.222}, "sites": [["Ca", "2g", 0, 0.5, 0.2451], ["Co", "1a", 0, 0, 0], ["Ir", "1b", 0.5, 0.5, 0], ["Ir", "2g", 0, 0.5, 0.6319], ["Ge", "1c", 0.5, 0.5, 0.5], ["Ge", "1d", 0, 0, 0.5], ["Ge", "2g", 0, 0.5, 0.8755]], "relaxed_in": "r²SCAN", "starting_structure": "a calculated one from the Alexandria database"}, "ground_state": {"method": "r²SCAN", "program": "dft", "energy_above_hull_meV_per_atom": 68, "magnetic_order": "antiferromagnetic"}, "notes_on_the_results": {"notes": ["The plasma frequency is 4.05 eV in the ab plane and 1.89 along c, with a root mean square of 3.48. On their own k-mesh, these sums have 0.42 states per eV and atom at the Fermi level.", "The resistivity times λ is 14.5 × 10⁻¹⁶ Ω m² in the ab plane and 55.0 along c, with a harmonic mean of 19.2.", "The remaining notes are on the crystal's structure and ground state.", "Only some starts reach its moments, and DFT often gives such a metal moments that the real one lacks, so this one's may not be real.", "In its magnetic order, a distortion strains the crystal by up to 0.3% and shifts atoms by up to 0.01 Å, which is averaged out in the structure that is given."]}, "run_times": {"this_property": ["r²SCAN single point with band energies, 8 runs (20 atoms, 288 k-points, spin-polarised): from 65 s (bands at 46 k-points) to 5.7 min (bands at 320 k-points) on 16 vCPUs (AMD EPYC), summing to 31 min.", "BoltzTraP2, band interpolation and Boltzmann transport, 4 runs (20 atoms): from 9 s (24 bands, 276 irreducible k-points) to 12 s (22 bands, 117 irreducible k-points) on 4 vCPUs (Intel Xeon), summing to 41 s.", "Together these used 8.2 vCPU-hours."]}}